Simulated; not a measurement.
{"formula": "C8H10BLiO10", "space_group": "P-1", "property": "effective masses", "method": {"name": "r²SCAN+rVV10 without spin–orbit coupling or phonons, as the bare bands' conductivity masses, averaged over each edge's carriers at 300 K", "program": "The DFT code and BoltzTraP2 26.3.1"}, "notes": ["A carrier's mass is the harmonic mean over directions.", "The distance to the next band is the least at one k-point, among the states within 0.1 eV of the edge.", "A density-of-states mass gives the effective density of states at 300 K, and can lie under the conductivity mass where a band isn't parabolic.", "Values are capped at 50 mₑ. A heavier mass is only rough, and the interpolation's noise can make it far too light.", "Coordinates of k are in the reciprocal axes of the conventional cell.", "The remaining notes are on the crystal's structure and ground state.", "The gap in r²SCAN+rVV10 is typically 20 to 30% too narrow, by our tests."], "caution": "Some of these results are doubtful; see the notes after them.", "values": {"electron_mass_mₑ": "over 50", "electron_masses_by_direction_mₑ": {"at 15° from [110]": 28, "at 15° from [1−10]": "over 50", "at 8° from the normal to the ab plane": "over 50"}, "electron_density_of_states_mass_mₑ": 18, "effective_density_of_conduction_states_at_300_K_per_cm3": 2e+21, "conduction_bottom_at": "zone-boundary point k = (0.5, 0, −0.5)", "distance_to_the_next_conduction_band_eV": 0.01, "hole_mass_mₑ": 28, "hole_masses_by_direction_mₑ": {"at 14° from the normal to the ac plane": 16, "at 14° from [101]": 34, "at 4° from [10−1]": "over 50"}, "hole_density_of_states_mass_mₑ": 13, "effective_density_of_valence_states_at_300_K_per_cm3": 1.1e+21, "valence_top_at": "zone-boundary point k = (0.5, −0.5, 0.5)", "distance_to_the_next_valence_band_eV": 0.0}, "structure": {"cell": {"a": 8.617, "b": 8.596, "c": 9.04, "alpha": 112.15, "beta": 96.6, "gamma": 107.04}, "sites": [["Li", "2i", 0.0041, 0.0335, 0.3331], ["H", "2i", 0.069, 0.4019, 0.3297], ["H", "2i", 0.0846, 0.6426, 0.847], ["H", "2i", 0.1418, 0.6209, 0.6582], ["H", "2i", 0.1396, 0.3902, 0.9667], ["H", "2i", 0.1674, 0.3924, 0.7739], ["H", "2i", 0.22, 0.1765, 0.0373], ["H", "2i", 0.3198, 0.9247, 0.9579], ["H", "2i", 0.3447, 0.4688, 0.9409], ["H", "2i", 0.3435, 0.9361, 0.7681], ["H", "2i", 0.4198, 0.2428, 0.9948], ["B", "2i", 0.396, 0.7258, 0.3541], ["C", "2i", 0.0626, 0.6679, 0.7376], ["C", "2i", 0.1856, 0.8314, 0.4015], ["C", "2i", 0.2166, 0.3706, 0.8777], ["C", "2i", 0.2348, 0.8467, 0.2493], ["C", "2i", 0.2728, 0.9606, 0.8624], ["C", "2i", 0.2877, 0.1539, 0.9403], ["C", "2i", 0.3579, 0.2865, 0.5386], ["C", "2i", 0.4821, 0.4784, 0.6542], ["O", "2i", 0.0795, 0.8829, 0.4576], ["O", "2i", 0.0987, 0.8552, 0.7882], ["O", "2i", 0.1678, 0.9037, 0.1682], ["O", "2i", 0.2152, 0.192, 0.8134], ["O", "2i", 0.2188, 0.2493, 0.4607], ["O", "2i", 0.2744, 0.7554, 0.4556], ["O", "2i", 0.3581, 0.7856, 0.2256], ["O", "2i", 0.3797, 0.5365, 0.2817], ["O", "2i", 0.4315, 0.172, 0.5408], ["O", "2i", 0.4579, 0.6159, 0.6796]], "relaxed_in": "r²SCAN+rVV10", "starting_structure": "a measured one from the Crystallography Open Database"}, "ground_state": {"method": "r²SCAN+rVV10", "program": "dft", "energy_above_hull_meV_per_atom": 208, "magnetic_order": "none"}, "notes_on_the_results": {"notes": ["Electrons, whose edge lies at the zone-boundary point k = (0.5, 0, −0.5): 27.6 mₑ at 15° from [110], 55 at 15° from [1−10] and 320 at 8° from the normal to the ab plane, with a harmonic mean of 52. Their density-of-states mass, with all bands and valleys, is 18.3 mₑ. At the edge's own wavevector, the next band lies 0.10 eV higher. Among the states within 0.1 eV of the edge, that vertical distance falls to about 0.01 eV.", "Holes, whose edge lies at the zone-boundary point k = (0.5, −0.5, 0.5): 15.6 mₑ at 14° from the normal to the ac plane, 34.4 at 14° from [101] and 82 at 4° from [10−1], with a harmonic mean of 28.4. Their density-of-states mass, with all bands and valleys, is 12.8 mₑ. At the edge's own wavevector, the next band lies 0.11 eV lower. Among the states within 0.1 eV of the edge, that vertical distance falls to zero.", "The remaining notes are on the crystal's structure and ground state.", "Its volume ends 6% smaller than in the measured structure from which it began. The calculation leaves out thermal and zero-point expansion."], "on_the_method": {"known_error": "We have no test on bands as narrow as its electrons' and holes', whose masses depend strongly on the functional, and whose real carriers often hop as small polarons."}}, "run_times": {"this_property": ["r²SCAN+rVV10 single point with band energies, 5 runs (60 atoms, 3×3×3 k-mesh): from 10 s (bands at 1 k-point) to 64 s (bands at 320 k-points) on 16 vCPUs (AMD EPYC), summing to 3.3 min.", "BoltzTraP2, band interpolation and Boltzmann transport (60 atoms, 8 bands, 158 irreducible k-points): 3 s on 4 vCPUs (AMD EPYC).", "Together these used 53 vCPU-minutes."]}}